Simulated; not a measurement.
{"formula": "Tl2CdBr2F2", "space_group": "I4/mmm", "property": "orbital make-up of the electronic states", "method": {"name": "r²SCAN+rVV10, with Löwdin's projections of the states", "program": "our DFT code", "known_error": "In our tests on 61 crystals, our DFT code and VASP agreed within 0.05 eV on a centre and 1 point on a share nine times in ten, but another choice of orbitals often changes a share by 10 to 60% of itself, and typically moves a centre by 0.1 eV, or by 0.3 for an early metal's d and 0.7 for a metal's p."}, "notes": ["Our DFT code projects the states on free atoms' orbitals, made orthogonal by Löwdin's method, and our own script averages over energy, so counts and shares are approximate.", "A shell's centre is the mean energy of the middle 80% of its filled states, over all its element's atoms, and its marks are the means around their 10% and 90% points. Its count includes its share of the bonds, so a formally empty shell has one too.", "What a shell has below the lowest energy that is counted, as in the 2s bands of N, O and F, is left out, so its count can be short.", "In our tests against measurement (in arXiv:1505.05245 and arXiv:2007.11150), r²SCAN put the d states of Zn and Cd 1.6 to 3.2 eV too high.", "Energies are from the valence-band top, and states are counted down to −12 eV, or −17 for Tl 6s and Cd 4d. A shell may have gaps between its marks, so its centre is a mean and needn't be a level. Weight in a distant band can pull a mark far out, and the centre too.", "The shares of the highest filled and the lowest empty state are means over any states that are degenerate with them. Those within 0.3 eV can differ, since a flatter band nearby can outweigh that state.", "The rest of the states lies in shells that aren't named, such as most elements' outer s, or in no orbital, as between the atoms. Most metals' empty p shells aren't projected on, so their neighbours' counts and shares take in part of that weight.", "These states are calculated without spin–orbit coupling, which would split Br 4p and Tl 6p.", "The remaining notes are on the crystal's structure and ground state.", "Without spin–orbit coupling, the gap in r²SCAN+rVV10 of a halide of Tl or Pb is typically about 10% too narrow.", "With spin–orbit coupling a gap in r²SCAN+rVV10 is usually too narrow, so it needn't be nearer the real one than the gap without."], "values": {"filled_shells": {"Tl 6s": {"electrons_per_atom": 1.9, "centre_eV": -3.16, "lower_mark_eV": -5.0, "upper_mark_eV": -0.4}, "Tl 6p": {"electrons_per_atom": 0.6, "centre_eV": -2.68, "lower_mark_eV": -4.6, "upper_mark_eV": -1.1}, "Cd 4d": {"electrons_per_atom": 10.0, "centre_eV": -7.19, "lower_mark_eV": -7.6, "upper_mark_eV": -5.8}, "Br 4p": {"electrons_per_atom": 5.4, "centre_eV": -1.72, "lower_mark_eV": -3.9, "upper_mark_eV": -0.6}, "F 2p": {"electrons_per_atom": 5.7, "centre_eV": -3.49, "lower_mark_eV": -5.5, "upper_mark_eV": -2.2}}, "shares_within_0.3_eV_of_the_valence_band_top_percent": {"Br 4p": 57, "Tl 6s": 35, "F 2p": 4, "Tl 6p": 2, "the rest": 1}, "shares_within_0.3_eV_of_the_conduction_band_bottom_percent": {"Tl 6p": 50, "Br 4p": 10, "Tl 6s": 4, "F 2p": 1, "the rest": 35}, "shares_of_the_highest_filled_state_percent": {"Br 4p": 58, "Tl 6s": 38, "F 2p": 2, "Tl 6p": 1}, "shares_of_the_lowest_empty_state_percent": {"Tl 6p": 52, "Br 4p": 11, "Tl 6s": 3, "the rest": 34}}, "structure": {"cell": {"a": 4.557, "c": 16.041}, "sites": [["Tl", "4e", 0, 0, 0.3788], ["Cd", "2a", 0, 0, 0], ["Br", "4e", 0, 0, 0.1687], ["F", "4c", 0, 0.5, 0]], "relaxed_in": "r²SCAN+rVV10", "starting_structure": "a calculated one from the Alexandria database"}, "ground_state": {"method": "r²SCAN+rVV10", "program": "our DFT code", "energy_above_hull_meV_per_atom": 22, "magnetic_order": "none"}, "run_times": {"this_property": ["Our DFT code, r²SCAN+rVV10 single point with density of states (7 atoms, 6×6×6 k-mesh, 13×13×13 k-mesh for the density of states): 24 s on 16 vCPUs (Intel Xeon)."]}}